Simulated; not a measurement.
{"formula": "YCo3Si2", "space_group": "P6/mmm", "property": "electric field gradients and quadrupole couplings", "method": {"name": "r²SCAN", "program": "dft", "known_error": "In our tests on 74 crystals, 83 quadrupole couplings of various elements lay typically 10% from the measured ones, and within 25% four times in five, though small ones can be far off."}, "notes": ["The gradients are for atoms at rest. Vzz is the tensor's principal value of largest size. A coupling is the size of eQVzz/h, for the isotope's tabulated quadrupole moment Q (Stone, IAEA, INDC(NDS)-0833, 2021).", "The remaining notes are on the crystal's structure and ground state.", "r²SCAN puts the magnetic metals Cr, Fe and Co too low in energy beside many of their compounds, so one that has been made can seem unstable, most of all where that element is among its competing phases."], "caution": "Some of these results are doubtful; see the notes after them.", "values": {"sites": {"Y": {"Vzz_1e21_V_per_m2": 4.26, "asymmetry": 0.0}, "Co": {"Vzz_1e21_V_per_m2": -2.9, "asymmetry": 0.04, "Vzz_axis": "at right angles to c", "isotope": "59Co", "quadrupole_coupling_size_MHz": 29.5, "highest_NQR_line_MHz": 6.31}, "Si": {"Vzz_1e21_V_per_m2": -3.8, "asymmetry": 0.0}}}, "structure": {"cell": {"a": 5.16, "c": 3.476}, "sites": [["Y", "1a", 0, 0, 0], ["Co", "3g", 0.5, 0, 0.5], ["Si", "2c", "1/3", "2/3", 0]], "relaxed_in": "r²SCAN", "starting_structure": "a calculated one from the Open Quantum Materials Database"}, "ground_state": {"method": "r²SCAN", "program": "dft", "energy_above_hull_meV_per_atom": 46, "magnetic_order": "none"}, "notes_on_the_results": {"notes": ["Among the atoms of Co, Vzz lies along 3 different directions.", "By Löwdin's projections, Co's d orbitals hold 8.02 electrons, and dxy + dx²−y² − (dxz + dyz)/2 − dz² is −0.13, with z along the axis of Vzz. These counts move charge from anions to cations, so they compare only between sites with like neighbours, and to about 0.03 electron. A positive imbalance makes Vzz more positive, but uneven p orbitals, which aren't counted, often outweigh it.", "At Y and Si, a coarser mesh of k-points may change the gradient by up to a quarter, or by 0.04 × 10²¹ V/m² where it is small.", "The remaining notes are on the crystal's structure and ground state.", "Another structure of this formula, one built by analogy with a form of ErCo₃Si₂, in space group Imma, lies 21 meV per atom below the crystal."]}, "run_times": {"this_property": ["r²SCAN single point with electric field gradients, 2 runs (6 atoms): 17 s (2,646 k-points) and 28 s (6,144 k-points) on 4 vCPUs (AMD EPYC).", "r²SCAN single point (6 atoms, 1,400 k-points): 20 s on 4 vCPUs (Intel Xeon).", "Together these used 4.3 vCPU-minutes."]}}